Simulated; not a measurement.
{"formula": "Eu3O(OH)4", "space_group": "P-3m1", "property": "Bader charges", "method": {"name": "r²SCAN+rVV10, with Bader's analysis of the density", "program": "our DFT code", "known_error": "In our tests on over 100 crystals, our DFT code's and VASP's mean charges of an element differed by 0.01 e in the median, and by about 0.3 e at most, in perchlorates, where our DFT code's match a calculation with all the electrons."}, "notes": ["Sites are numbered by element in the order of the structure's list, and are given only where an element's atoms differ by 0.05 e or more.", "A Bader charge is not an oxidation state: in a salt it's usually smaller, and in an alloy it also counts how the atoms share the space.", "Our own script averages the atoms' charges, and gives any maximum of the density on a bond between two like atoms of a non-metal or metalloid to those atoms.", "Electrons between the atoms, as in an electride, count as an atom's unless the density has a maximum there.", "The remaining notes are on the crystal's structure and ground state.", "r²SCAN can make the volume of a compound of divalent Eu 5% too small.", "Going by its formulas, the lowest mixture of competing phases holds more trivalent Eu than the crystal does. r²SCAN binds that ion too weakly, and so puts the crystal too low against that mixture, by up to about 130 meV per atom."], "caution": "The crystal's structure or ground state is in some doubt; see the notes after the results.", "values": {"mean_charges_e": {"Eu": 1.58, "O": -1.38, "H": 0.54}, "charges_of_unlike_sites_e": {"Eu1": 1.64, "Eu2": 1.54, "O1": -1.48, "O2": -1.35, "O3": -1.36}, "mean_basin_volumes_Å3": {"Eu": 18.6, "O": 17.5, "H": 2.9}}, "structure": {"cell": {"a": 3.706, "c": 13.046}, "sites": [["Eu", "1a", 0, 0, 0], ["Eu", "2d", "1/3", "2/3", 0.3923], ["O", "1b", 0, 0, 0.5], ["O", "2d", "1/3", "2/3", 0.0945], ["O", "2d", "1/3", "2/3", 0.7054], ["H", "2d", "1/3", "2/3", 0.1684], ["H", "2d", "1/3", "2/3", 0.7794]], "relaxed_in": "r²SCAN+rVV10", "starting_structure": "a calculated one, made by putting other elements into a structure from the Materials Project or the Crystallography Open Database and relaxing it with the learned potential PET-OMat"}, "ground_state": {"method": "r²SCAN+rVV10", "program": "our DFT code", "energy_above_hull_meV_per_atom": 78, "magnetic_order": "ferromagnetic", "kind_of_order_is_decided_in_this_method": false}, "notes_on_the_results": {"notes": ["The remaining notes are on the crystal's structure and ground state.", "The crystal's relaxation moved far from the starting structure.", "The magnetic order is undecided, since the lowest states are too close to rank with confidence.", "r²SCAN puts europium's filled 4f states too high, which often closes a gap, and then makes its magnetic order unreliable. In that functional the crystal's electrons nearly fill whole bands, so the real one may well be a semiconductor.", "r²SCAN+rVV10 can choose the wrong magnetic order in a metal."]}, "run_times": {"this_property": ["Our DFT code, r²SCAN+rVV10 single point with Bader charges (12 atoms, 676 k-points, spin-polarised): 41 s on 16 vCPUs (Intel Xeon)."]}}